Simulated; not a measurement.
{"formula": "Sc4GeS2", "space_group": "Cmcm", "property": "Bader charges", "method": {"name": "r²SCAN, with Bader's analysis of the density", "program": "our DFT code", "known_error": "In our tests on over 100 crystals, our DFT code's and VASP's mean charges of an element differed by 0.01 e in the median, and by about 0.3 e at most, in perchlorates, where our DFT code's match a calculation with all the electrons."}, "notes": ["Sites are numbered by element in the order of the structure's list, and are given only where an element's atoms differ by 0.05 e or more.", "A Bader charge is not an oxidation state: in a salt it's usually smaller, and in an alloy it also counts how the atoms share the space.", "Our own script averages the atoms' charges, and gives any maximum of the density on a bond between two like atoms of a non-metal or metalloid to those atoms.", "Electrons between the atoms, as in an electride, count as an atom's unless the density has a maximum there."], "values": {"mean_charges_e": {"Sc": 1.42, "Ge": -2.2, "S": -1.74}, "charges_of_unlike_sites_e": {"Sc1": 1.56, "Sc2": 1.44, "Sc3": 1.34}, "mean_basin_volumes_Å3": {"Sc": 12.9, "Ge": 33.9, "S": 25.2}}, "structure": {"cell": {"a": 3.733, "b": 11.962, "c": 12.177}, "sites": [["Sc", "4a", 0, 0, 0], ["Sc", "4c", 0, 0.4458, 0.25], ["Sc", "8f", 0, 0.2715, 0.6231], ["Ge", "4c", 0, 0.1085, 0.25], ["S", "8f", 0, 0.3647, 0.0605]], "relaxed_in": "r²SCAN", "starting_structure": "a calculated one from the Alexandria database"}, "ground_state": {"method": "r²SCAN", "program": "our DFT code", "energy_above_hull_meV_per_atom": 27, "magnetic_order": "none"}, "run_times": {"this_property": ["Our DFT code, r²SCAN single point with Bader charges (14 atoms, 324 k-points): 17 s on 16 vCPUs (AMD EPYC)."]}}